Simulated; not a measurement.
{"formula": "Hf2Zr3Ni2", "space_group": "C2/m", "property": "Bader charges", "method": {"name": "r²SCAN, with Bader's analysis of the density", "program": "our DFT code", "known_error": "In our tests on over 100 crystals, our DFT code's and VASP's mean charges of an element differed by 0.01 e in the median, and by about 0.3 e at most, in perchlorates, where our DFT code's match a calculation with all the electrons."}, "notes": ["Sites are numbered by element in the order of the structure's list, and are given only where an element's atoms differ by 0.05 e or more.", "A Bader charge is not an oxidation state: in a salt it's usually smaller, and in an alloy it also counts how the atoms share the space.", "Our own script averages the atoms' charges, and gives any maximum of the density on a bond between two like atoms of a non-metal or metalloid to those atoms.", "Electrons between the atoms, as in an electride, count as an atom's unless the density has a maximum there.", "The values leave out spin–orbit coupling."], "values": {"mean_charges_e": {"Hf": 0.7, "Zr": 0.82, "Ni": -1.93}, "charges_of_unlike_sites_e": {"Zr1": 0.98, "Zr2": 0.74}, "mean_basin_volumes_Å3": {"Hf": 19.7, "Zr": 18.2, "Ni": 20.6}}, "structure": {"cell": {"a": 11.01, "b": 3.244, "c": 8.244, "beta": 113.45}, "sites": [["Hf", "4i", 0.3371, 0, 0.1818], ["Zr", "2a", 0, 0, 0], ["Zr", "4i", 0.1111, 0, 0.4415], ["Ni", "4i", 0.3379, 0, 0.777]], "relaxed_in": "r²SCAN", "starting_structure": "a calculated one from the Alexandria database"}, "ground_state": {"method": "r²SCAN", "program": "our DFT code", "energy_above_hull_meV_per_atom": 48, "magnetic_order": "none"}, "run_times": {"this_property": ["Our DFT code, r²SCAN single point with Bader charges (7 atoms, 735 k-points): 20 s on 16 vCPUs (AMD EPYC)."]}}